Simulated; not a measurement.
{"material": "amorphous Hf₀.₉Zn₀.₁O₁.₃₈N₀.₃₅ on GaN", "family": "amorphous insulators on GaN and silicon carbide", "design": {"channel": "GaN", "host": "Hf", "guest": "Zn", "share": 0.1, "nitrogen": 0.2}, "what": "one periodic stack of amorphous Hf₀.₉Zn₀.₁O₁.₃₈N₀.₃₅ and GaN(0001), with two interfaces", "formula": "Ga120Hf36Zn4H18N136O61", "method": "Quenched from the melt with the learned potential PET-MAD, and partly relaxed in r²SCAN with the channel's inner planes held. The barriers use this stack's line-up, HSE06 edges for the channel, and dielectric-dependent PBE0 edges for the vibrating glass. The channel is two mirrored halves, whose backs are capped with hydrogen and face each other across a gap.", "check_against_measurements": {"summary": "Barriers for holes were compared with 18 photoemission values from three groups, mostly of simple oxides on GaN. A change of insulator within one group's values was 0.63 eV off, against 1.03 eV for predicting no change, but among the metal oxides alone it was hardly better than predicting no change. Barriers for electrons failed the same check (1.6 eV off, no better than no change), and oxynitrides, the interface's own dipole and the other properties are unchecked.", "properties": {"barrier for holes": {"bar": "missed, with an error in a change of 0.63 eV, where 0.5 was allowed and predicting no change gives 1.03", "least_change_taken_as_resolved": "0.65 eV"}}, "failed": {"barrier for electrons": "an error in a change of 1.63 eV, against a bar of 0.50 and 1.60 for predicting no change"}}, "known_limit": "Against 12 measured cases on GaN and SiC, ten of this method's conduction edges were within about 0.8 eV, as often high as low. MgO's was about 3 eV too low, and that of an oxide of Al and Ti 1.5 eV too high. So a change in the barrier for electrons between insulators was no better than predicting none.", "caveats": ["By our own rule, a cell is partly crystallised if its cations' strongest Bragg peak is over half a perfect crystal's. Glassy ones have 0.15 to 0.4 of it, and some lie between.", "The hybrid's gaps of these glasses can miss those of real films by about 2 eV either way. Silica's is 9.9 eV against a measured 8.9 (Afanas'ev and Stesmans, 2000), and MgO's barriers on GaN are 2.3 eV for holes and 0.1 for electrons, against a measured 1.2 and 2.8 (Supardan and colleagues, 2019)."], "against_photoemission": "This very pair wasn't compared. In the check's HfO₂ on GaN, the barrier for holes is 0.31 eV above the median of 2 series of measurements (whose values span 1.3 eV). Nitrogen moves the valence edge, and this design may miss by another amount.", "quench_ps": 13.8, "partly_crystallised": false, "strongest_bragg_peak_of_the_cations": 0.306, "barriers_ev": {"electrons": 1.72, "holes": -0.167}, "r2scan_gap_at_one_k_point_ev": 1.573, "largest_force_left_ev_angstrom": 0.123, "structure_from_learned_potential": {"lattice_angstrom": [[9.567, 5.524, 0.0], [-9.567, 5.524, 0.0], [0.0, 0.0, 44.842]], "sites_fractional": [["Ga", 0.999, 0.5108, 0.6246], ["Ga", 0.1647, 0.8398, 0.626], ["Ga", 0.0034, 0.0072, 0.6251], ["Ga", 0.1655, 0.3431, 0.6263], ["Ga", 0.3316, 0.6757, 0.6257], ["Ga", 0.333, 0.1762, 0.6226], ["Ga", 0.5033, 0.5139, 0.6267], ["Ga", 0.6633, 0.843, 0.6239], ["Ga", 0.4971, 0.0122, 0.6245], ["Ga", 0.6704, 0.3474, 0.6246], ["Ga", 0.8365, 0.6841, 0.6278], ["Ga", 0.8293, 0.1717, 0.6263], ["N", 0.1662, 0.674, 0.6111], ["N", 0.3292, 0.0058, 0.6107], ["N", 0.1654, 0.1774, 0.6106], ["N", 0.3338, 0.5085, 0.612], ["N", 0.4961, 0.8428, 0.6111], ["N", 0.5022, 0.3464, 0.6113], ["N", 0.6682, 0.6772, 0.6115], ["N", 0.8349, 0.0081, 0.612], ["N", 0.6676, 0.1772, 0.6111], ["N", 0.8349, 0.5152, 0.6114], ["N", 0.0014, 0.8412, 0.6108], ["N", 0.9965, 0.3397, 0.6121], ["Ga", 0.1668, 0.6677, 0.5677], ["Ga", 0.3323, 0.9998, 0.5674], ["Ga", 0.166, 0.1679, 0.5674], ["Ga", 0.3336, 0.5008, 0.5682], ["Ga", 0.499, 0.834, 0.5675], ["Ga", 0.5008, 0.3357, 0.5676], ["Ga", 0.6673, 0.6674, 0.568], ["Ga", 0.8341, 0.0013, 0.5679], ["Ga", 0.6673, 0.1681, 0.5676], ["Ga", 0.8338, 0.5025, 0.5679], ["Ga", 0.9999, 0.8335, 0.5677], ["Ga", 0.9996, 0.3338, 0.5681], ["N", 0.0, 0.5, 0.5535], ["N", 0.1667, 0.8333, 0.5535], ["N", 0.0, 0.0, 0.5535], ["N", 0.1667, 0.3333, 0.5535], ["N", 0.3333, 0.6667, 0.5535], ["N", 0.3333, 0.1667, 0.5535], ["N", 0.5, 0.5, 0.5535], ["N", 0.6667, 0.8333, 0.5535], ["N", 0.5, 0.0, 0.5535], ["N", 0.6667, 0.3333, 0.5535], ["N", 0.8333, 0.6667, 0.5535], ["N", 0.8333, 0.1667, 0.5535], ["Ga", 0.0, 0.5, 0.5099], ["Ga", 0.1667, 0.8333, 0.5099], ["Ga", 0.0, 0.0, 0.5099], ["Ga", 0.1667, 0.3333, 0.5099], ["Ga", 0.3333, 0.6667, 0.5099], ["Ga", 0.3333, 0.1667, 0.5099], ["Ga", 0.5, 0.5, 0.5099], ["Ga", 0.6667, 0.8333, 0.5099], ["Ga", 0.5, 0.0, 0.5099], ["Ga", 0.6667, 0.3333, 0.5099], ["Ga", 0.8333, 0.6667, 0.5099], ["Ga", 0.8333, 0.1667, 0.5099], ["N", 0.1667, 0.6667, 0.4956], ["N", 0.3333, 1.0, 0.4956], ["N", 0.1667, 0.1667, 0.4956], ["N", 0.3333, 0.5, 0.4956], ["N", 0.5, 0.8333, 0.4956], ["N", 0.5, 0.3333, 0.4956], ["N", 0.6667, 0.6667, 0.4956], ["N", 0.8333, 1.0, 0.4956], ["N", 0.6667, 0.1667, 0.4956], ["N", 0.8333, 0.5, 0.4956], ["N", 0.0, 0.8333, 0.4956], ["N", 1.0, 0.3333, 0.4956], ["Ga", 0.1667, 0.6667, 0.4519], ["Ga", 0.3333, 1.0, 0.4519], ["Ga", 0.1667, 0.1667, 0.4519], ["Ga", 0.3333, 0.5, 0.4519], ["Ga", 0.5, 0.8333, 0.4519], ["Ga", 0.5, 0.3333, 0.4519], ["Ga", 0.6667, 0.6667, 0.4519], ["Ga", 0.8333, 1.0, 0.4519], ["Ga", 0.6667, 0.1667, 0.4519], ["Ga", 0.8333, 0.5, 0.4519], ["Ga", 0.0, 0.8333, 0.4519], ["Ga", 1.0, 0.3333, 0.4519], ["N", 0.0, 0.5, 0.4377], ["N", 0.1667, 0.8333, 0.4377], ["N", 0.0, 0.0, 0.4377], ["N", 0.1667, 0.3333, 0.4377], ["N", 0.3333, 0.6667, 0.4377], ["N", 0.3333, 0.1667, 0.4377], ["N", 0.5, 0.5, 0.4377], ["N", 0.6667, 0.8333, 0.4377], ["N", 0.5, 0.0, 0.4377], ["N", 0.6667, 0.3333, 0.4377], ["N", 0.8333, 0.6667, 0.4377], ["N", 0.8333, 0.1667, 0.4377], ["Ga", 0.0, 0.5, 0.394], ["Ga", 0.1667, 0.8333, 0.394], ["Ga", 0.0, 0.0, 0.394], ["Ga", 0.1667, 0.3333, 0.394], ["Ga", 0.3333, 0.6667, 0.394], ["Ga", 0.3333, 0.1667, 0.394], ["Ga", 0.5, 0.5, 0.394], ["Ga", 0.6667, 0.8333, 0.394], ["Ga", 0.5, 0.0, 0.394], ["Ga", 0.6667, 0.3333, 0.394], ["Ga", 0.8333, 0.6667, 0.394], ["Ga", 0.8333, 0.1667, 0.394], ["N", 0.1667, 0.6667, 0.3797], ["N", 0.3333, 1.0, 0.3797], ["N", 0.1667, 0.1667, 0.3797], ["N", 0.3333, 0.5, 0.3797], ["N", 0.5, 0.8333, 0.3797], ["N", 0.5, 0.3333, 0.3797], ["N", 0.6667, 0.6667, 0.3797], ["N", 0.8333, 1.0, 0.3797], ["N", 0.6667, 0.1667, 0.3797], ["N", 0.8333, 0.5, 0.3797], ["N", 0.0, 0.8333, 0.3797], ["N", 1.0, 0.3333, 0.3797], ["H", 0.3333, 1.0, 0.357], ["H", 0.1667, 0.1667, 0.357], ["H", 0.3333, 0.5, 0.357], ["H", 0.5, 0.8333, 0.357], ["H", 0.6667, 0.6667, 0.357], ["H", 0.6667, 0.1667, 0.357], ["H", 0.8333, 0.5, 0.357], ["H", 0.0, 0.8333, 0.357], ["H", 1.0, 0.3333, 0.357], ["Ga", 0.0002, 0.495, 0.0026], ["Ga", 0.1685, 0.8259, 0.0005], ["Ga", 0.0004, 0.9903, 0.003], ["Ga", 0.1612, 0.3221, 0.0005], ["Ga", 0.3327, 0.6575, 0.0013], ["Ga", 0.3364, 0.1668, 0.0071], ["Ga", 0.513, 0.5252, 0.9965], ["Ga", 0.658, 0.8094, 0.9988], ["Ga", 0.499, 0.9904, 0.0002], ["Ga", 0.6674, 0.3241, 0.9984], ["Ga", 0.8319, 0.6537, 0.0018], ["Ga", 0.8265, 0.1517, 0.0002], ["N", 0.1676, 0.6623, 0.0157], ["N", 0.3338, 0.9971, 0.0141], ["N", 0.1667, 0.1612, 0.0155], ["N", 0.3312, 0.4891, 0.0134], ["N", 0.4983, 0.8257, 0.0147], ["N", 0.5037, 0.3394, 0.0101], ["N", 0.6768, 0.6605, 0.0182], ["N", 0.8282, 0.9851, 0.0137], ["N", 0.6632, 0.1579, 0.014], ["N", 0.8302, 0.4871, 0.0153], ["N", 0.0017, 0.8239, 0.0145], ["N", 0.9947, 0.3219, 0.0143], ["Ga", 0.1671, 0.6663, 0.0586], ["Ga", 0.3335, 0.9979, 0.0587], ["Ga", 0.1657, 0.1666, 0.0594], ["Ga", 0.3338, 0.4987, 0.0574], ["Ga", 0.5004, 0.8323, 0.0579], ["Ga", 0.5035, 0.338, 0.0573], ["Ga", 0.6678, 0.6665, 0.0595], ["Ga", 0.8313, 0.9971, 0.0576], ["Ga", 0.6665, 0.1659, 0.0578], ["Ga", 0.8328, 0.4987, 0.0584], ["Ga", 0.9997, 0.8311, 0.0583], ["Ga", 0.999, 0.3317, 0.0581], ["N", 0.0, 0.5, 0.0722], ["N", 0.1667, 0.8333, 0.0722], ["N", 0.0, 0.0, 0.0722], ["N", 0.1667, 0.3333, 0.0722], ["N", 0.3333, 0.6667, 0.0722], ["N", 0.3333, 0.1667, 0.0722], ["N", 0.5, 0.5, 0.0722], ["N", 0.6667, 0.8333, 0.0722], ["N", 0.5, 0.0, 0.0722], ["N", 0.6667, 0.3333, 0.0722], ["N", 0.8333, 0.6667, 0.0722], ["N", 0.8333, 0.1667, 0.0722], ["Ga", 0.0, 0.5, 0.1158], ["Ga", 0.1667, 0.8333, 0.1158], ["Ga", 0.0, 0.0, 0.1158], ["Ga", 0.1667, 0.3333, 0.1158], ["Ga", 0.3333, 0.6667, 0.1158], ["Ga", 0.3333, 0.1667, 0.1158], ["Ga", 0.5, 0.5, 0.1158], ["Ga", 0.6667, 0.8333, 0.1158], ["Ga", 0.5, 0.0, 0.1158], ["Ga", 0.6667, 0.3333, 0.1158], ["Ga", 0.8333, 0.6667, 0.1158], ["Ga", 0.8333, 0.1667, 0.1158], ["N", 0.1667, 0.6667, 0.1301], ["N", 0.3333, 1.0, 0.1301], ["N", 0.1667, 0.1667, 0.1301], ["N", 0.3333, 0.5, 0.1301], ["N", 0.5, 0.8333, 0.1301], ["N", 0.5, 0.3333, 0.1301], ["N", 0.6667, 0.6667, 0.1301], ["N", 0.8333, 1.0, 0.1301], ["N", 0.6667, 0.1667, 0.1301], ["N", 0.8333, 0.5, 0.1301], ["N", 0.0, 0.8333, 0.1301], ["N", 1.0, 0.3333, 0.1301], ["Ga", 0.1667, 0.6667, 0.1738], ["Ga", 0.3333, 1.0, 0.1738], ["Ga", 0.1667, 0.1667, 0.1738], ["Ga", 0.3333, 0.5, 0.1738], ["Ga", 0.5, 0.8333, 0.1738], ["Ga", 0.5, 0.3333, 0.1738], ["Ga", 0.6667, 0.6667, 0.1738], ["Ga", 0.8333, 1.0, 0.1738], ["Ga", 0.6667, 0.1667, 0.1738], ["Ga", 0.8333, 0.5, 0.1738], ["Ga", 0.0, 0.8333, 0.1738], ["Ga", 1.0, 0.3333, 0.1738], ["N", 0.0, 0.5, 0.188], ["N", 0.1667, 0.8333, 0.188], ["N", 0.0, 0.0, 0.188], ["N", 0.1667, 0.3333, 0.188], ["N", 0.3333, 0.6667, 0.188], ["N", 0.3333, 0.1667, 0.188], ["N", 0.5, 0.5, 0.188], ["N", 0.6667, 0.8333, 0.188], ["N", 0.5, 0.0, 0.188], ["N", 0.6667, 0.3333, 0.188], ["N", 0.8333, 0.6667, 0.188], ["N", 0.8333, 0.1667, 0.188], ["Ga", 0.0, 0.5, 0.2317], ["Ga", 0.1667, 0.8333, 0.2317], ["Ga", 0.0, 0.0, 0.2317], ["Ga", 0.1667, 0.3333, 0.2317], ["Ga", 0.3333, 0.6667, 0.2317], ["Ga", 0.3333, 0.1667, 0.2317], ["Ga", 0.5, 0.5, 0.2317], ["Ga", 0.6667, 0.8333, 0.2317], ["Ga", 0.5, 0.0, 0.2317], ["Ga", 0.6667, 0.3333, 0.2317], ["Ga", 0.8333, 0.6667, 0.2317], ["Ga", 0.8333, 0.1667, 0.2317], ["N", 0.1667, 0.6667, 0.2459], ["N", 0.3333, 1.0, 0.2459], ["N", 0.1667, 0.1667, 0.2459], ["N", 0.3333, 0.5, 0.2459], ["N", 0.5, 0.8333, 0.2459], ["N", 0.5, 0.3333, 0.2459], ["N", 0.6667, 0.6667, 0.2459], ["N", 0.8333, 1.0, 0.2459], ["N", 0.6667, 0.1667, 0.2459], ["N", 0.8333, 0.5, 0.2459], ["N", 0.0, 0.8333, 0.2459], ["N", 1.0, 0.3333, 0.2459], ["H", 0.3333, 1.0, 0.2687], ["H", 0.1667, 0.1667, 0.2687], ["H", 0.3333, 0.5, 0.2687], ["H", 0.5, 0.8333, 0.2687], ["H", 0.6667, 0.6667, 0.2687], ["H", 0.6667, 0.1667, 0.2687], ["H", 0.8333, 0.5, 0.2687], ["H", 0.0, 0.8333, 0.2687], ["H", 1.0, 0.3333, 0.2687], ["O", 0.867, 0.4755, 0.8246], ["O", 0.034, 0.999, 0.9621], ["O", 0.9605, 0.9968, 0.7825], ["Hf", 0.9106, 0.0287, 0.7407], ["Hf", 0.3353, 0.805, 0.9344], ["Hf", 0.9806, 0.843, 0.8048], ["N", 0.3611, 0.1359, 0.7774], ["N", 0.205, 0.3804, 0.8401], ["Hf", 0.7941, 0.2696, 0.7526], ["O", 0.6172, 0.129, 0.7268], ["N", 0.8467, 0.8881, 0.8326], ["N", 0.9792, 0.4351, 0.7727], ["Hf", 0.525, 0.8207, 0.7515], ["Hf", 0.4889, 0.1297, 0.8069], ["N", 0.9781, 0.1285, 0.8914], ["O", 0.0907, 0.9288, 0.9025], ["O", 0.6747, 0.3736, 0.6657], ["Hf", 0.9968, 0.4022, 0.8169], ["O", 0.5252, 0.5442, 0.8203], ["N", 0.7578, 0.3873, 0.8905], ["O", 0.9447, 0.6503, 0.9089], ["O", 0.4893, 0.7895, 0.9114], ["O", 0.154, 0.8247, 0.6673], ["N", 0.1352, 0.7989, 0.7901], ["Hf", 0.6351, 0.7417, 0.8373], ["O", 0.8452, 0.3833, 0.7149], ["O", 0.0024, 0.4993, 0.9616], ["Hf", 0.5829, 0.3991, 0.878], ["Hf", 0.6218, 0.0008, 0.6932], ["Hf", 0.8234, 0.5324, 0.6917], ["O", 0.5121, 0.5655, 0.6681], ["O", 0.0393, 0.013, 0.6656], ["O", 0.6619, 0.7952, 0.7825], ["Zn", 0.6446, 0.1152, 0.9363], ["N", 0.5714, 0.6754, 0.9667], ["O", 0.3776, 0.27, 0.8842], ["Hf", 0.9223, 0.583, 0.8651], ["Hf", 0.3811, 0.3009, 0.7534], ["Hf", 0.193, 0.1931, 0.6879], ["N", 0.421, 0.8579, 0.7177], ["O", 0.3474, 0.9204, 0.8981], ["O", 0.845, 0.6355, 0.9605], ["Hf", 0.3352, 0.5071, 0.807], ["Zn", 0.0076, 0.6324, 0.7648], ["Hf", 0.031, 0.8712, 0.6994], ["N", 0.8315, 0.6577, 0.7866], ["O", 0.1671, 0.7185, 0.8569], ["O", 0.3407, 0.1921, 0.6633], ["O", 0.2897, 0.6307, 0.961], ["O", 0.2221, 0.4171, 0.8997], ["N", 0.1604, 0.3505, 0.6694], ["O", 0.6981, 0.7964, 0.8789], ["O", 0.5052, 0.0452, 0.665], ["Hf", 0.3399, 0.5275, 0.693], ["Zn", 0.5111, 0.2173, 0.6817], ["O", 0.7977, 0.104, 0.7706], ["O", 0.1783, 0.5368, 0.7159], ["Hf", 0.9579, 0.1032, 0.9374], ["O", 0.3767, 0.6853, 0.7823], ["O", 0.4242, 0.697, 0.8517], ["O", 0.6751, 0.2838, 0.786], ["O", 0.7255, 0.5684, 0.8517], ["Zn", 0.1233, 0.4139, 0.7515], ["Hf", 0.8389, 0.4619, 0.9336], ["O", 0.0057, 0.669, 0.7176], ["Hf", 0.8098, 0.0247, 0.8098], ["Hf", 0.2105, 0.9183, 0.8663], ["Hf", 0.9781, 0.3421, 0.6886], ["Hf", 0.6837, 0.7341, 0.6929], ["O", 0.194, 0.6308, 0.9093], ["O", 0.6272, 0.9295, 0.8328], ["O", 0.3141, 0.6724, 0.6673], ["O", 0.5607, 0.4535, 0.7704], ["Hf", 0.3978, 0.0265, 0.7405], ["Hf", 0.2925, 0.7896, 0.8084], ["O", 0.993, 0.7895, 0.8518], ["O", 0.1891, 0.5756, 0.8186], ["O", 0.1365, 0.0541, 0.852], ["O", 0.4831, 0.9724, 0.9591], ["Hf", 0.9239, 0.924, 0.8759], ["O", 0.3096, 0.3599, 0.7165], ["N", 0.842, 0.7144, 0.6704], ["O", 0.8573, 0.8122, 0.7284], ["O", 0.2136, 0.905, 0.7215], ["O", 0.9841, 0.5077, 0.6664], ["O", 0.2563, 0.3745, 0.7733], ["O", 0.9362, 0.331, 0.9211], ["O", 0.5486, 0.2987, 0.835], ["Hf", 0.1415, 0.4636, 0.936], ["O", 0.8424, 0.8705, 0.9247], ["O", 0.6499, 0.8603, 0.665], ["N", 0.6616, 0.0835, 0.8939], ["O", 0.8755, 0.2024, 0.834], ["O", 0.4241, 0.2027, 0.7201], ["Hf", 0.6977, 0.6586, 0.7564], ["O", 0.6821, 0.3051, 0.9572], ["Hf", 0.2169, 0.7368, 0.6994], ["Hf", 0.5111, 0.9188, 0.8721], ["Hf", 0.6254, 0.7165, 0.9226], ["O", 0.1723, 0.8253, 0.9583], ["O", 0.5943, 0.5357, 0.9089], ["Hf", 0.9987, 0.8142, 0.9386], ["O", 0.688, 0.5561, 0.7173], ["O", 0.0071, 0.4478, 0.8648], ["O", 0.9675, 0.2379, 0.7276], ["O", 0.819, 0.1711, 0.6693], ["O", 0.8007, 0.1, 0.9594], ["O", 0.5085, 0.6477, 0.7267], ["O", 0.4667, 0.9554, 0.7787], ["Hf", 0.2249, 0.5609, 0.8677], ["Hf", 0.8483, 0.2418, 0.8814], ["N", 0.7055, 0.9176, 0.7226], ["Hf", 0.1965, 0.2463, 0.8716], ["Hf", 0.6843, 0.4658, 0.8089], ["N", 0.3876, 0.9687, 0.8388], ["O", 0.1178, 0.2855, 0.959], ["N", 0.0903, 0.0622, 0.7216]]}, "structure_after_r2scan": {"lattice_angstrom": [[9.567, 5.524, 0.0], [-9.567, 5.524, 0.0], [0.0, 0.0, 44.842]], "sites_fractional": [["Ga", 0.9992, 0.5077, 0.6247], ["Ga", 0.1651, 0.837, 0.6259], ["Ga", 0.0051, 0.005, 0.6252], ["Ga", 0.1664, 0.3403, 0.6266], ["Ga", 0.3319, 0.6732, 0.6258], ["Ga", 0.3338, 0.1741, 0.6225], ["Ga", 0.5033, 0.5116, 0.6265], ["Ga", 0.6641, 0.8407, 0.6238], ["Ga", 0.4979, 0.0095, 0.6244], ["Ga", 0.6705, 0.3447, 0.6245], ["Ga", 0.8369, 0.6815, 0.6278], ["Ga", 0.8305, 0.1698, 0.6263], ["N", 0.1666, 0.6714, 0.611], ["N", 0.33, 0.0038, 0.6106], ["N", 0.1665, 0.1754, 0.6105], ["N", 0.3343, 0.5066, 0.6119], ["N", 0.4967, 0.8404, 0.6111], ["N", 0.5029, 0.3445, 0.6111], ["N", 0.6684, 0.6752, 0.6113], ["N", 0.8361, 0.0063, 0.612], ["N", 0.6684, 0.1751, 0.611], ["N", 0.8354, 0.5126, 0.6113], ["N", 0.0021, 0.839, 0.6106], ["N", 0.9975, 0.3375, 0.612], ["Ga", 0.1668, 0.6674, 0.5678], ["Ga", 0.3323, 0.9996, 0.5675], ["Ga", 0.1661, 0.1679, 0.5675], ["Ga", 0.3335, 0.5006, 0.5683], ["Ga", 0.499, 0.8338, 0.5677], ["Ga", 0.5009, 0.3357, 0.5677], ["Ga", 0.6674, 0.6672, 0.5681], ["Ga", 0.8344, 0.0013, 0.5681], ["Ga", 0.6674, 0.168, 0.5678], ["Ga", 0.8339, 0.5024, 0.5681], ["Ga", 1.0, 0.8334, 0.5678], ["Ga", 0.9998, 0.3336, 0.5683], ["N", 0.0, 0.5, 0.5535], ["N", 0.1667, 0.8333, 0.5535], ["N", 0.0, 0.0, 0.5535], ["N", 0.1667, 0.3333, 0.5535], ["N", 0.3333, 0.6667, 0.5535], ["N", 0.3333, 0.1667, 0.5535], ["N", 0.5, 0.5, 0.5535], ["N", 0.6667, 0.8333, 0.5535], ["N", 0.5, 0.0, 0.5535], ["N", 0.6667, 0.3333, 0.5535], ["N", 0.8333, 0.6667, 0.5535], ["N", 0.8333, 0.1667, 0.5535], ["Ga", 0.0, 0.5, 0.5099], ["Ga", 0.1667, 0.8333, 0.5099], ["Ga", 0.0, 0.0, 0.5099], ["Ga", 0.1667, 0.3333, 0.5099], ["Ga", 0.3333, 0.6667, 0.5099], ["Ga", 0.3333, 0.1667, 0.5099], ["Ga", 0.5, 0.5, 0.5099], ["Ga", 0.6667, 0.8333, 0.5099], ["Ga", 0.5, 0.0, 0.5099], ["Ga", 0.6667, 0.3333, 0.5099], ["Ga", 0.8333, 0.6667, 0.5099], ["Ga", 0.8333, 0.1667, 0.5099], ["N", 0.1667, 0.6667, 0.4956], ["N", 0.3333, 1.0, 0.4956], ["N", 0.1667, 0.1667, 0.4956], ["N", 0.3333, 0.5, 0.4956], ["N", 0.5, 0.8333, 0.4956], ["N", 0.5, 0.3333, 0.4956], ["N", 0.6667, 0.6667, 0.4956], ["N", 0.8333, 1.0, 0.4956], ["N", 0.6667, 0.1667, 0.4956], ["N", 0.8333, 0.5, 0.4956], ["N", 0.0, 0.8333, 0.4956], ["N", 1.0, 0.3333, 0.4956], ["Ga", 0.1667, 0.6667, 0.4519], ["Ga", 0.3333, 1.0, 0.4519], ["Ga", 0.1667, 0.1667, 0.4519], ["Ga", 0.3333, 0.5, 0.4519], ["Ga", 0.5, 0.8333, 0.4519], ["Ga", 0.5, 0.3333, 0.4519], ["Ga", 0.6667, 0.6667, 0.4519], ["Ga", 0.8333, 1.0, 0.4519], ["Ga", 0.6667, 0.1667, 0.4519], ["Ga", 0.8333, 0.5, 0.4519], ["Ga", 0.0, 0.8333, 0.4519], ["Ga", 1.0, 0.3333, 0.4519], ["N", 0.0, 0.5, 0.4377], ["N", 0.1667, 0.8333, 0.4377], ["N", 0.0, 0.0, 0.4377], ["N", 0.1667, 0.3333, 0.4377], ["N", 0.3333, 0.6667, 0.4377], ["N", 0.3333, 0.1667, 0.4377], ["N", 0.5, 0.5, 0.4377], ["N", 0.6667, 0.8333, 0.4377], ["N", 0.5, 0.0, 0.4377], ["N", 0.6667, 0.3333, 0.4377], ["N", 0.8333, 0.6667, 0.4377], ["N", 0.8333, 0.1667, 0.4377], ["Ga", 0.0, 0.5, 0.394], ["Ga", 0.1667, 0.8333, 0.394], ["Ga", 0.0, 0.0, 0.394], ["Ga", 0.1667, 0.3333, 0.394], ["Ga", 0.3333, 0.6667, 0.394], ["Ga", 0.3333, 0.1667, 0.394], ["Ga", 0.5, 0.5, 0.394], ["Ga", 0.6667, 0.8333, 0.394], ["Ga", 0.5, 0.0, 0.394], ["Ga", 0.6667, 0.3333, 0.394], ["Ga", 0.8333, 0.6667, 0.394], ["Ga", 0.8333, 0.1667, 0.394], ["N", 0.1667, 0.6667, 0.3797], ["N", 0.3333, 1.0, 0.3797], ["N", 0.1667, 0.1667, 0.3797], ["N", 0.3333, 0.5, 0.3797], ["N", 0.5, 0.8333, 0.3797], ["N", 0.5, 0.3333, 0.3797], ["N", 0.6667, 0.6667, 0.3797], ["N", 0.8333, 1.0, 0.3797], ["N", 0.6667, 0.1667, 0.3797], ["N", 0.8333, 0.5, 0.3797], ["N", 0.0, 0.8333, 0.3797], ["N", 1.0, 0.3333, 0.3797], ["H", 0.3333, 1.0, 0.357], ["H", 0.1667, 0.1667, 0.357], ["H", 0.3333, 0.5, 0.357], ["H", 0.5, 0.8333, 0.357], ["H", 0.6667, 0.6667, 0.357], ["H", 0.6667, 0.1667, 0.357], ["H", 0.8333, 0.5, 0.357], ["H", 0.0, 0.8333, 0.357], ["H", 1.0, 0.3333, 0.357], ["Ga", 0.0004, 0.4951, 0.0019], ["Ga", 0.1685, 0.8258, 0.9999], ["Ga", 0.0008, 0.9901, 0.0024], ["Ga", 0.1618, 0.3223, 0.0], ["Ga", 0.3327, 0.6575, 0.0007], ["Ga", 0.3357, 0.166, 0.0062], ["Ga", 0.5131, 0.5253, 0.996], ["Ga", 0.6581, 0.8096, 0.9983], ["Ga", 0.4996, 0.9904, 0.9996], ["Ga", 0.6678, 0.3241, 0.998], ["Ga", 0.8314, 0.6534, 0.0011], ["Ga", 0.8273, 0.1521, 0.9997], ["N", 0.1677, 0.6623, 0.0154], ["N", 0.3341, 0.9969, 0.0139], ["N", 0.1667, 0.161, 0.0154], ["N", 0.3315, 0.4892, 0.0134], ["N", 0.4984, 0.8255, 0.0146], ["N", 0.5035, 0.3383, 0.0103], ["N", 0.6766, 0.6606, 0.018], ["N", 0.8292, 0.9857, 0.0136], ["N", 0.6638, 0.1578, 0.0139], ["N", 0.8305, 0.4873, 0.0151], ["N", 0.0018, 0.8237, 0.0144], ["N", 0.9954, 0.3224, 0.0141], ["Ga", 0.167, 0.6663, 0.0582], ["Ga", 0.3335, 0.9979, 0.0583], ["Ga", 0.1657, 0.1667, 0.059], ["Ga", 0.3337, 0.4986, 0.0572], ["Ga", 0.5003, 0.8322, 0.0576], ["Ga", 0.5035, 0.3379, 0.0569], ["Ga", 0.668, 0.6666, 0.0592], ["Ga", 0.8313, 0.997, 0.0573], ["Ga", 0.6666, 0.1658, 0.0575], ["Ga", 0.8328, 0.4988, 0.058], ["Ga", 0.9996, 0.8309, 0.0579], ["Ga", 0.9989, 0.3317, 0.0577], ["N", 0.0, 0.5, 0.0722], ["N", 0.1667, 0.8333, 0.0722], ["N", 0.0, 0.0, 0.0722], ["N", 0.1667, 0.3333, 0.0722], ["N", 0.3333, 0.6667, 0.0722], ["N", 0.3333, 0.1667, 0.0722], ["N", 0.5, 0.5, 0.0722], ["N", 0.6667, 0.8333, 0.0722], ["N", 0.5, 0.0, 0.0722], ["N", 0.6667, 0.3333, 0.0722], ["N", 0.8333, 0.6667, 0.0722], ["N", 0.8333, 0.1667, 0.0722], ["Ga", 0.0, 0.5, 0.1158], ["Ga", 0.1667, 0.8333, 0.1158], ["Ga", 0.0, 0.0, 0.1158], ["Ga", 0.1667, 0.3333, 0.1158], ["Ga", 0.3333, 0.6667, 0.1158], ["Ga", 0.3333, 0.1667, 0.1158], ["Ga", 0.5, 0.5, 0.1158], ["Ga", 0.6667, 0.8333, 0.1158], ["Ga", 0.5, 0.0, 0.1158], ["Ga", 0.6667, 0.3333, 0.1158], ["Ga", 0.8333, 0.6667, 0.1158], ["Ga", 0.8333, 0.1667, 0.1158], ["N", 0.1667, 0.6667, 0.1301], ["N", 0.3333, 1.0, 0.1301], ["N", 0.1667, 0.1667, 0.1301], ["N", 0.3333, 0.5, 0.1301], ["N", 0.5, 0.8333, 0.1301], ["N", 0.5, 0.3333, 0.1301], ["N", 0.6667, 0.6667, 0.1301], ["N", 0.8333, 1.0, 0.1301], ["N", 0.6667, 0.1667, 0.1301], ["N", 0.8333, 0.5, 0.1301], ["N", 0.0, 0.8333, 0.1301], ["N", 1.0, 0.3333, 0.1301], ["Ga", 0.1667, 0.6667, 0.1738], ["Ga", 0.3333, 1.0, 0.1738], ["Ga", 0.1667, 0.1667, 0.1738], ["Ga", 0.3333, 0.5, 0.1738], ["Ga", 0.5, 0.8333, 0.1738], ["Ga", 0.5, 0.3333, 0.1738], ["Ga", 0.6667, 0.6667, 0.1738], ["Ga", 0.8333, 1.0, 0.1738], ["Ga", 0.6667, 0.1667, 0.1738], ["Ga", 0.8333, 0.5, 0.1738], ["Ga", 0.0, 0.8333, 0.1738], ["Ga", 1.0, 0.3333, 0.1738], ["N", 0.0, 0.5, 0.188], ["N", 0.1667, 0.8333, 0.188], ["N", 0.0, 0.0, 0.188], ["N", 0.1667, 0.3333, 0.188], ["N", 0.3333, 0.6667, 0.188], ["N", 0.3333, 0.1667, 0.188], ["N", 0.5, 0.5, 0.188], ["N", 0.6667, 0.8333, 0.188], ["N", 0.5, 0.0, 0.188], ["N", 0.6667, 0.3333, 0.188], ["N", 0.8333, 0.6667, 0.188], ["N", 0.8333, 0.1667, 0.188], ["Ga", 0.0, 0.5, 0.2317], ["Ga", 0.1667, 0.8333, 0.2317], ["Ga", 0.0, 0.0, 0.2317], ["Ga", 0.1667, 0.3333, 0.2317], ["Ga", 0.3333, 0.6667, 0.2317], ["Ga", 0.3333, 0.1667, 0.2317], ["Ga", 0.5, 0.5, 0.2317], ["Ga", 0.6667, 0.8333, 0.2317], ["Ga", 0.5, 0.0, 0.2317], ["Ga", 0.6667, 0.3333, 0.2317], ["Ga", 0.8333, 0.6667, 0.2317], ["Ga", 0.8333, 0.1667, 0.2317], ["N", 0.1667, 0.6667, 0.2459], ["N", 0.3333, 1.0, 0.2459], ["N", 0.1667, 0.1667, 0.2459], ["N", 0.3333, 0.5, 0.2459], ["N", 0.5, 0.8333, 0.2459], ["N", 0.5, 0.3333, 0.2459], ["N", 0.6667, 0.6667, 0.2459], ["N", 0.8333, 1.0, 0.2459], ["N", 0.6667, 0.1667, 0.2459], ["N", 0.8333, 0.5, 0.2459], ["N", 0.0, 0.8333, 0.2459], ["N", 1.0, 0.3333, 0.2459], ["H", 0.3333, 1.0, 0.2687], ["H", 0.1667, 0.1667, 0.2687], ["H", 0.3333, 0.5, 0.2687], ["H", 0.5, 0.8333, 0.2687], ["H", 0.6667, 0.6667, 0.2687], ["H", 0.6667, 0.1667, 0.2687], ["H", 0.8333, 0.5, 0.2687], ["H", 0.0, 0.8333, 0.2687], ["H", 1.0, 0.3333, 0.2687], ["O", 0.8707, 0.4747, 0.8243], ["O", 0.0354, 0.9979, 0.9619], ["O", 0.9619, 0.9928, 0.7826], ["Hf", 0.9094, 0.0214, 0.7408], ["Hf", 0.3357, 0.8024, 0.9336], ["Hf", 0.9835, 0.8396, 0.8044], ["N", 0.3637, 0.131, 0.7774], ["N", 0.1988, 0.3739, 0.8394], ["Hf", 0.7947, 0.2617, 0.7525], ["O", 0.6165, 0.1252, 0.7262], ["N", 0.8466, 0.8811, 0.8322], ["N", 0.9797, 0.4291, 0.773], ["Hf", 0.5264, 0.8163, 0.7517], ["Hf", 0.4913, 0.1243, 0.8068], ["N", 0.979, 0.1253, 0.8913], ["O", 0.0903, 0.923, 0.902], ["O", 0.6755, 0.369, 0.6655], ["Hf", 0.999, 0.3976, 0.8171], ["O", 0.5233, 0.5356, 0.8201], ["N", 0.7593, 0.3837, 0.8899], ["O", 0.9451, 0.6465, 0.9088], ["O", 0.4891, 0.7853, 0.9112], ["O", 0.154, 0.817, 0.6668], ["N", 0.1381, 0.7938, 0.7898], ["Hf", 0.6363, 0.734, 0.8369], ["O", 0.8446, 0.3773, 0.7151], ["O", 0.0028, 0.498, 0.9612], ["Hf", 0.5851, 0.3967, 0.8773], ["Hf", 0.624, 0.9967, 0.6931], ["Hf", 0.823, 0.5262, 0.6919], ["O", 0.511, 0.5615, 0.6676], ["O", 0.0464, 0.0106, 0.6651], ["O", 0.6616, 0.7867, 0.7827], ["Zn", 0.6439, 0.1127, 0.9355], ["N", 0.5733, 0.6754, 0.9663], ["O", 0.379, 0.2699, 0.8832], ["Hf", 0.9253, 0.5823, 0.8646], ["Hf", 0.3838, 0.2964, 0.7535], ["Hf", 0.1983, 0.1889, 0.6886], ["N", 0.423, 0.853, 0.7174], ["O", 0.3483, 0.9165, 0.8976], ["O", 0.8439, 0.6343, 0.9602], ["Hf", 0.3356, 0.5023, 0.8068], ["Zn", 0.0034, 0.6248, 0.7656], ["Hf", 0.0312, 0.8654, 0.6992], ["N", 0.8353, 0.6526, 0.7859], ["O", 0.1664, 0.7141, 0.8571], ["O", 0.3449, 0.1906, 0.663], ["O", 0.2903, 0.628, 0.9609], ["O", 0.222, 0.4137, 0.8994], ["N", 0.1619, 0.3445, 0.6694], ["O", 0.6973, 0.796, 0.8786], ["O", 0.5062, 0.0399, 0.6648], ["Hf", 0.3419, 0.5237, 0.6935], ["Zn", 0.5134, 0.2118, 0.6822], ["O", 0.7917, 0.0927, 0.7706], ["O", 0.1765, 0.5295, 0.7155], ["Hf", 0.9584, 0.1018, 0.9371], ["O", 0.3753, 0.6776, 0.7816], ["O", 0.4249, 0.6913, 0.851], ["O", 0.678, 0.2796, 0.7858], ["O", 0.7266, 0.5669, 0.8512], ["Zn", 0.1248, 0.4101, 0.7519], ["Hf", 0.8385, 0.4579, 0.9329], ["O", 0.0056, 0.6636, 0.717], ["Hf", 0.8115, 0.0205, 0.8099], ["Hf", 0.2121, 0.9147, 0.8658], ["Hf", 0.981, 0.3385, 0.6892], ["Hf", 0.6832, 0.7292, 0.6928], ["O", 0.1949, 0.6285, 0.9091], ["O", 0.6287, 0.9252, 0.8325], ["O", 0.3132, 0.666, 0.6672], ["O", 0.5651, 0.4485, 0.7701], ["Hf", 0.3964, 0.019, 0.7404], ["Hf", 0.2946, 0.7847, 0.8081], ["O", 0.9953, 0.7875, 0.8509], ["O", 0.1906, 0.5715, 0.8186], ["O", 0.1361, 0.0511, 0.8519], ["O", 0.4833, 0.97, 0.9588], ["Hf", 0.924, 0.9204, 0.8754], ["O", 0.3113, 0.3567, 0.7168], ["N", 0.8412, 0.7089, 0.67], ["O", 0.8564, 0.8068, 0.7279], ["O", 0.2143, 0.8995, 0.7208], ["O", 0.9831, 0.5003, 0.6662], ["O", 0.2593, 0.3688, 0.7734], ["O", 0.9374, 0.3296, 0.9208], ["O", 0.5534, 0.2936, 0.835], ["Hf", 0.1423, 0.4616, 0.9354], ["O", 0.8444, 0.8694, 0.9244], ["O", 0.6508, 0.8562, 0.6647], ["N", 0.6629, 0.0802, 0.8934], ["O", 0.8746, 0.1977, 0.8343], ["O", 0.4174, 0.1936, 0.7197], ["Hf", 0.6996, 0.6528, 0.7562], ["O", 0.6815, 0.3043, 0.9571], ["Hf", 0.2167, 0.7311, 0.6994], ["Hf", 0.5132, 0.9136, 0.8716], ["Hf", 0.6276, 0.7153, 0.922], ["O", 0.1728, 0.8238, 0.958], ["O", 0.5959, 0.5355, 0.908], ["Hf", 0.9985, 0.8111, 0.938], ["O", 0.6871, 0.5494, 0.7169], ["O", 0.0075, 0.4455, 0.8648], ["O", 0.965, 0.2315, 0.7281], ["O", 0.8223, 0.1688, 0.669], ["O", 0.8012, 0.0994, 0.9592], ["O", 0.5093, 0.643, 0.7264], ["O", 0.4671, 0.9495, 0.7787], ["Hf", 0.2251, 0.5577, 0.8674], ["Hf", 0.8493, 0.2388, 0.881], ["N", 0.7052, 0.9111, 0.7221], ["Hf", 0.1958, 0.2435, 0.8714], ["Hf", 0.687, 0.4592, 0.8085], ["N", 0.3892, 0.9629, 0.8386], ["O", 0.1198, 0.2846, 0.9589], ["N", 0.088, 0.0548, 0.7213]]}, "definitions": "The barrier for holes is the channel's valence edge less the insulator's, and that for electrons is the insulator's conduction edge less the channel's. By our own rule, the glass's valence edge passes over one filled level for every 20 anions, which in oxides usually puts it 0.2 to 0.7 eV under the highest, and with nitrogen can put it further. Its conduction edge passes over up to as many empty levels that are spread over fewer than ten atoms.", "run_times": ["r²SCAN and HSE06 on the channel's crystal (4 atoms): 11 s on 16 vCPUs (Intel Xeon).", "melt, quench and vibrations of the glass with PET-MAD, 6 runs (109 atoms): 1,835 to 1,954 s each on 4 vCPUs (AMD EPYC).", "r²SCAN relaxation of the glass in the DFT code, 6 runs (109 atoms): 480 to 856 s each on 16 vCPUs (Intel Xeon).", "levels of the glass in the DFT code, once with HSE06 and twice with dielectric-dependent PBE0, 6 runs (109 atoms): 718 to 1,868 s each on 16 vCPUs (Intel Xeon).", "melt and quench of the insulator on the channel with PET-MAD, 10 runs (285 atoms): 658 to 2,030 s each on 16 vCPUs (AMD EPYC, Intel Xeon).", "r²SCAN relaxation of the stack in the DFT code, 10 runs (375 atoms): 601 to 1,968 s each on 16 vCPUs (Intel Xeon)."]}